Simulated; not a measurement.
{"material": "I4/mmm TiAl₃(001) on P-6m2 TaN(10-10)", "family": "joints between two conductors", "design": {"substrate": "TaN P-6m2", "film": "TiAl3", "fit": 1}, "method": "One abrupt interface between two stoichiometric slabs in vacuum, at 0 K, with the film strained to the substrate. Indices are on the axes of each space group's standard setting. Each crystal was relaxed beforehand in r²SCAN+rVV10 in VASP. The learned potential PET-MAD ranked its faces and endings, and with D3 chose the arrangement, and but for magnetic metals and some other magnets set the film's thinning and inner displacements and each slab's far face, which DFT holds as they are. r²SCAN+rVV10 in our DFT code (PAW, 480 eV, dipole correction) relaxed up to 6 Å on each side of the interface, and the same atoms of each slab alone, for up to three pairs of endings. The values are those of the pair with the highest work of separation less the cost of its two cuts, which is the potential's less what the bare slabs gain in DFT.", "check_against_measurements": {"summary": "The works were compared with published values for 30 pairs. The 6 pairs of solid elements, whose values rest on estimated surface energies, were 0.27 J/m² off (root mean square), but the 24 of a metal on a carbide, nitride or boride, mostly measured as liquid drops and then raised by 28% (the median by which the solid metals' calculated surface energies exceed their liquids' measured surface tensions), were 1.3 J/m² too high on average, and their differences hardly beat predicting none (1.15 against 1.26 J/m²). The work functions of 41 faces, nearly all of elements, were 0.31 eV off, and 0.11 eV too low on average. Works between other compounds, and the distance, are unchecked. About a fifth of the library was added after this comparison: most of its magnets, ordered alloys and semimetals, every crystal of over 24 atoms, and those with Pr, Nd or a noble gas.", "properties": {"work of separation": {"bar": "missed, with an error in a change of 1.18 J/m², against a bar of 0.45 and 1.44 for predicting no change", "least_change_taken_as_resolved": "1.45 J/m²"}, "contact potential": {"bar": "missed, with an error in a change of 0.41 eV, against a bar of 0.30 and 0.82 for predicting no change", "least_change_taken_as_resolved": "0.45 eV"}}}, "warnings": ["Nothing tests whether the two crystals would react, or whether this interface could be grown. Other faces, endings or oxygen contents can give very different values."], "substrate": {"formula": "TaN", "space_group": "P-6m2", "lattice_lengths_A": [2.931, 2.931, 2.881], "face": "(10-10)", "cells_in_the_ending": 1, "outer_planes_before_relaxing": "N, Ta at 0.8 Å, N at 2.5 Å", "bare_work_function_eV": 5.47}, "film": {"formula": "TiAl3", "space_group": "I4/mmm", "lattice_lengths_A": [3.816, 3.816, 8.548], "face": "(001)", "cells_in_the_ending": 1, "outer_planes_before_relaxing": "TiAl, Al₂ at 2.1 Å", "note": "The lattice lengths are the unstrained crystal's, and the bare levels the strained film's.", "bare_work_function_eV": 4.29}, "fit": "5 cells of TiAl₃(001) on 9 of TaN(10-10), with [2-10] along [0001], in 76.0 Å² and 150 atoms; the film is strained by +3.0% and +1.3% in the plane and −0.9% along its normal", "values": {"work_of_separation_J_per_m2": 3.24, "shortest_distance_across_A": 1.93, "contact_potential_eV": -1.18}, "standard_errors": {}, "definitions": {"work_of_separation_J_per_m2": "The energy to part the interface into two relaxed slabs, with the film still strained.", "shortest_distance_across_A": "The shortest distance between an atom of the substrate and one of the film.", "contact_potential_eV": "The film's work function less the substrate's, on the bare faces that join."}, "search": ["the learned potential PET-MAD, with D3's dispersion, relaxed 32 placings of 2 pairs of endings, and has a work of separation of 3.06 J/m² for this one", "TaN ends, before relaxing and in one cell of its face, in N, Ta at 0.8 Å, N at 2.5 Å", "TiAl₃ ends, before relaxing and in one cell of its face, in TiAl, Al₂ at 2.1 Å"], "other_endings": ["in the same DFT with TiAl₃ ending in Al₂, TiAl at 2.1 Å, which ranks 1.03 J/m² behind: contact potential −1.17 eV and work of separation 2.23 J/m² (its joined cell's furthest atom, of Al, moved 0.47 Å)"], "bonding": "shortest distance across 1.93 Å (Ti–N, the film's atom first); contacts within 1.17 times their covalent radii and 0.7 Å of both atoms' shortest: Ti–N 11.8 per nm² at 1.93–2.60 Å, Al–N 5.3 per nm² at 1.96–1.97 Å, Al–Ta 1.3 per nm² at 3.13 Å", "structure": {"cell_A": [[8.642, 0.0, 0.0], [0.0, 8.792, 0.0], [0.0, 0.0, 38.4]], "symbols": "Ta N Ta N Ta N Ta N Ta N Ta N Ta N Ta N Ta N Ta N Ta N Ta N Ta N Ta N Ta N Ta N Ta N Ta N Ta N Ta N Ta N Ta N Ta N Ta N Ta N Ta N Ta N Ta N Ta N Ta N Ta N Ta N Ta N Ta N Ta N Ta N Ta N Ta N Ta N Ta N Ta N Ta N Ta N Ta N Ta N Al Al Ti Al Al Al Ti Al Al Al Ti Al Al Al Ti Al Al Al Ti Al Al Al Ti Al Al Al Ti Al Al Al Ti Al Al Al Ti Al Al Al Ti Al Al Al Ti Al Al Al Ti Al Al Al Ti Al Al Al Ti Al Al Al Ti Al", "substrate_atoms": 90, "positions_from_the_learned_potential_A": [[0.0, 2.93, 7.6], [1.44, 1.47, 8.43], [0.0, 1.47, 10.12], [1.44, 8.79, 10.97], [0.0, 2.93, 12.65], [1.44, 1.47, 13.5], [0.0, 1.47, 15.19], [1.44, 0.0, 16.03], [0.0, 0.01, 17.78], [1.37, 1.5, 18.56], [0.0, 5.86, 7.6], [1.44, 4.4, 8.43], [0.0, 4.4, 10.12], [1.44, 2.93, 10.97], [0.0, 5.86, 12.65], [1.44, 4.4, 13.5], [0.0, 4.4, 15.19], [1.44, 2.93, 16.01], [8.64, 2.97, 17.72], [1.51, 4.36, 18.56], [0.0, 0.0, 7.6], [1.44, 7.33, 8.43], [0.0, 7.33, 10.12], [1.44, 5.86, 10.97], [0.0, 8.79, 12.65], [1.44, 7.33, 13.5], [0.01, 7.33, 15.2], [1.44, 5.86, 16.03], [0.0, 5.87, 17.77], [1.44, 7.32, 18.44], [2.88, 2.93, 7.6], [4.32, 1.47, 8.43], [2.88, 1.47, 10.12], [4.32, 8.79, 10.97], [2.88, 2.93, 12.65], [4.32, 1.47, 13.5], [2.88, 1.46, 15.19], [4.32, 8.78, 16.01], [2.88, 8.79, 17.77], [4.36, 1.4, 18.43], [2.88, 5.86, 7.6], [4.32, 4.4, 8.43], [2.88, 4.4, 10.12], [4.32, 2.93, 10.97], [2.88, 5.86, 12.65], [4.32, 4.4, 13.5], [2.88, 4.39, 15.19], [4.33, 2.92, 16.02], [2.88, 2.9, 17.72], [4.27, 4.35, 18.42], [2.88, 0.0, 7.6], [4.32, 7.33, 8.43], [2.88, 7.33, 10.12], [4.32, 5.86, 10.97], [2.88, 8.79, 12.65], [4.32, 7.33, 13.5], [2.88, 7.33, 15.2], [4.3, 5.86, 16.02], [2.88, 5.85, 17.78], [4.36, 7.41, 18.55], [5.76, 2.93, 7.6], [7.2, 1.47, 8.43], [5.76, 1.47, 10.12], [7.2, 8.79, 10.97], [5.76, 2.93, 12.65], [7.2, 1.47, 13.5], [5.77, 1.47, 15.19], [7.22, 8.79, 16.01], [5.79, 8.79, 17.71], [7.26, 1.51, 18.42], [5.76, 5.86, 7.6], [7.2, 4.4, 8.43], [5.76, 4.4, 10.12], [7.2, 2.93, 10.97], [5.76, 5.86, 12.65], [7.2, 4.4, 13.5], [5.76, 4.39, 15.2], [7.19, 2.94, 16.02], [5.76, 2.93, 17.82], [7.17, 4.46, 18.43], [5.76, 0.0, 7.6], [7.2, 7.33, 8.43], [5.76, 7.33, 10.12], [7.2, 5.86, 10.97], [5.76, 8.79, 12.65], [7.2, 7.33, 13.5], [5.76, 7.33, 15.18], [7.2, 5.87, 16.01], [5.74, 5.87, 17.71], [7.17, 7.25, 18.54], [3.17, 8.19, 30.8], [0.58, 0.28, 30.8], [1.44, 7.31, 28.8], [2.3, 1.16, 28.73], [0.58, 0.28, 26.67], [3.17, 8.19, 26.67], [2.31, 1.16, 24.56], [1.44, 7.31, 24.56], [3.18, 8.18, 22.46], [0.58, 0.28, 22.45], [3.39, 4.09, 20.26], [2.16, 1.39, 20.34], [4.9, 4.67, 30.8], [2.31, 5.55, 30.8], [3.17, 3.79, 28.8], [4.03, 6.43, 28.73], [2.31, 5.55, 26.67], [4.9, 4.67, 26.67], [4.04, 6.43, 24.56], [3.16, 3.8, 24.59], [4.89, 4.76, 22.52], [2.29, 5.54, 22.46], [4.68, 0.52, 20.29], [4.26, 6.62, 20.33], [8.35, 6.43, 30.8], [5.76, 7.31, 30.8], [6.63, 5.55, 28.8], [7.49, 8.19, 28.73], [5.76, 7.31, 26.67], [8.35, 6.43, 26.67], [7.49, 8.19, 24.56], [6.63, 5.56, 24.6], [8.35, 6.44, 22.45], [5.77, 7.31, 22.46], [8.12, 1.77, 20.26], [7.27, 8.0, 20.33], [1.44, 2.92, 30.8], [7.49, 3.79, 30.8], [8.36, 2.03, 28.8], [0.58, 4.67, 28.73], [7.49, 3.79, 26.67], [1.44, 2.91, 26.67], [0.58, 4.67, 24.56], [8.36, 2.03, 24.59], [1.44, 2.92, 22.45], [7.57, 3.81, 22.52], [1.45, 7.31, 20.37], [0.71, 4.45, 20.34], [6.63, 1.16, 30.8], [4.03, 2.04, 30.8], [4.9, 0.28, 28.8], [5.76, 2.91, 28.73], [4.03, 2.03, 26.67], [6.62, 1.16, 26.67], [5.76, 2.91, 24.55], [4.89, 0.27, 24.6], [6.63, 1.06, 22.51], [3.94, 2.01, 22.51], [6.83, 5.3, 20.3], [5.75, 2.91, 20.94]], "relaxed_positions_A": [[0.0, 2.93, 7.6], [1.44, 1.47, 8.43], [0.0, 1.47, 10.12], [1.44, 8.79, 10.97], [0.0, 2.93, 12.65], [1.44, 1.47, 13.5], [0.0, 1.47, 15.19], [1.44, 0.0, 16.05], [0.0, -0.0, 17.77], [1.36, 1.5, 18.56], [0.0, 5.86, 7.6], [1.44, 4.4, 8.43], [0.0, 4.4, 10.12], [1.44, 2.93, 10.97], [0.0, 5.86, 12.65], [1.44, 4.4, 13.5], [-0.0, 4.4, 15.19], [1.44, 2.93, 16.04], [8.64, 2.96, 17.72], [1.53, 4.36, 18.56], [0.0, 0.0, 7.6], [1.44, 7.33, 8.43], [0.0, 7.33, 10.12], [1.44, 5.86, 10.97], [0.0, 8.79, 12.65], [1.44, 7.33, 13.5], [0.0, 7.33, 15.2], [1.44, 5.86, 16.05], [0.0, 5.87, 17.77], [1.44, 7.32, 18.43], [2.88, 2.93, 7.6], [4.32, 1.47, 8.43], [2.88, 1.47, 10.12], [4.32, 8.79, 10.97], [2.88, 2.93, 12.65], [4.32, 1.47, 13.5], [2.88, 1.46, 15.19], [4.32, 8.78, 16.03], [2.88, 8.78, 17.77], [4.37, 1.4, 18.42], [2.88, 5.86, 7.6], [4.32, 4.4, 8.43], [2.88, 4.4, 10.12], [4.32, 2.93, 10.97], [2.88, 5.86, 12.65], [4.32, 4.4, 13.5], [2.88, 4.39, 15.19], [4.33, 2.92, 16.03], [2.89, 2.9, 17.72], [4.27, 4.35, 18.41], [2.88, 0.0, 7.6], [4.32, 7.33, 8.43], [2.88, 7.33, 10.12], [4.32, 5.86, 10.97], [2.88, 8.79, 12.65], [4.32, 7.33, 13.5], [2.88, 7.33, 15.2], [4.3, 5.86, 16.03], [2.88, 5.86, 17.76], [4.36, 7.41, 18.54], [5.76, 2.93, 7.6], [7.2, 1.47, 8.43], [5.76, 1.47, 10.12], [7.2, 8.79, 10.97], [5.76, 2.93, 12.65], [7.2, 1.47, 13.5], [5.77, 1.47, 15.19], [7.22, 8.79, 16.03], [5.78, 8.79, 17.71], [7.26, 1.51, 18.41], [5.76, 5.86, 7.6], [7.2, 4.4, 8.43], [5.76, 4.4, 10.12], [7.2, 2.93, 10.97], [5.76, 5.86, 12.65], [7.2, 4.4, 13.5], [5.76, 4.39, 15.19], [7.2, 2.94, 16.03], [5.76, 2.93, 17.78], [7.15, 4.46, 18.42], [5.76, 0.0, 7.6], [7.2, 7.33, 8.43], [5.76, 7.33, 10.12], [7.2, 5.86, 10.97], [5.76, 8.79, 12.65], [7.2, 7.33, 13.5], [5.76, 7.33, 15.18], [7.2, 5.87, 16.03], [5.74, 5.86, 17.71], [7.16, 7.24, 18.54], [3.17, 8.2, 30.79], [0.58, 0.29, 30.79], [1.44, 7.32, 28.79], [2.3, 1.17, 28.72], [0.58, 0.29, 26.66], [3.17, 8.2, 26.66], [2.3, 1.18, 24.55], [1.44, 7.32, 24.52], [3.19, 8.21, 22.46], [0.57, 0.31, 22.45], [3.36, 4.09, 20.25], [2.17, 1.34, 20.33], [4.9, 4.68, 30.79], [2.3, 5.56, 30.79], [3.17, 3.8, 28.79], [4.03, 6.44, 28.72], [2.31, 5.56, 26.66], [4.9, 4.68, 26.66], [4.05, 6.44, 24.55], [3.17, 3.81, 24.57], [4.9, 4.77, 22.51], [2.31, 5.54, 22.46], [4.66, 0.5, 20.28], [4.21, 6.61, 20.33], [8.35, 6.44, 30.79], [5.76, 7.32, 30.79], [6.63, 5.56, 28.79], [7.49, 8.2, 28.72], [5.76, 7.32, 26.66], [8.35, 6.44, 26.66], [7.48, 8.2, 24.55], [6.64, 5.57, 24.58], [8.34, 6.43, 22.46], [5.76, 7.32, 22.49], [8.16, 1.77, 20.25], [7.32, 8.03, 20.33], [1.44, 2.93, 30.79], [7.49, 3.81, 30.79], [8.36, 2.04, 28.79], [0.58, 4.68, 28.72], [7.49, 3.8, 26.66], [1.44, 2.92, 26.66], [0.58, 4.67, 24.55], [8.35, 2.03, 24.57], [1.44, 2.92, 22.47], [7.57, 3.81, 22.52], [1.45, 7.31, 20.36], [0.71, 4.51, 20.33], [6.62, 1.17, 30.79], [4.03, 2.05, 30.79], [4.9, 0.29, 28.79], [5.76, 2.92, 28.72], [4.03, 2.04, 26.66], [6.62, 1.17, 26.66], [5.76, 2.92, 24.56], [4.88, 0.28, 24.58], [6.62, 1.08, 22.51], [3.95, 2.03, 22.52], [6.86, 5.35, 20.28], [5.76, 2.93, 20.91]], "largest_force_eV_per_A": 0.062}, "run_times": ["structure search with the learned potential PET-MAD and D3 (150 atoms): 188 s on 16 vCPUs (AMD EPYC).", "r²SCAN+rVV10 relaxation of a slab in our DFT code, 5 runs (60 to 150 atoms): 38 to 232 s each on 16 vCPUs (AMD EPYC, Intel Xeon).", "r²SCAN+rVV10 single point of a slab in our DFT code, 5 runs (60 to 150 atoms): 37 to 269 s each on 16 vCPUs (AMD EPYC, Intel Xeon)."]}